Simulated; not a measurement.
{"formula": "Eu3Au", "space_group": "Pnma", "property": "Mössbauer parameters", "of": {"nucleus": "151Eu"}, "method": {"name": "r²SCAN", "program": "dft", "known_error": "In our tests its isomer shifts missed 26 measured ones by 1.3 mm/s on average, of a range of 14."}, "notes": ["The parameters are for atoms at rest. Velocities are for the γ ray of 21.54 keV. The coupling is eQVzz, for the ground level's tabulated quadrupole moment Q of +903 mb (Stone, IAEA, INDC(NDS)-0833, 2021). A site's number counts its element's sites in the structure's order.", "The isomer shift is against EuF₃, from the density at the nucleus by a straight line that is fitted to the measured shifts of 26 sites. It spreads the shifts of Eu(II) about half as widely again as they are measured. For Eu(III) it has held only in oxides and a fluoride. Beside Cl and Br, r²SCAN left that ion partly divalent, and its shift 4 mm/s too low. We haven't compared this nucleus's calculated couplings with measured ones.", "Spin–orbit coupling is left out, which can move the gradients at and beside Eu and Au. In our tests it moved some heavy elements' by next to nothing, and Bi's in Bi₂Se₃ by over half.", "The gradients are those of the magnetic state, whose order, uneven filling of the orbitals or slight distortion can give a site a gradient or an asymmetry that the structure's symmetry forbids.", "In a metal, Eu that is really trivalent or of intermediate valence can come out too nearly divalent, with a shift that is several mm/s too low.", "Where the asymmetry is near 1, the signs and Vzz's axis say little.", "The remaining notes are on the crystal's structure and ground state.", "r²SCAN puts Eu's filled 4f levels too high, which narrows the gap of a compound of divalent Eu or closes it, and its volume can be 5% too small.", "r²SCAN can choose the wrong magnetic order in a metal."], "values": {"sites": {"Eu1": {"isomer_shift_mm_per_s": -6.2, "quadrupole_coupling_mm_per_s": -10.0, "Vzz_1e21_V_per_m2": -7.95, "asymmetry": 0.92, "Vzz_axis": "at 27° to its shortest bond (to Au)"}, "Eu2": {"isomer_shift_mm_per_s": -5.7, "quadrupole_coupling_mm_per_s": 8.32, "Vzz_1e21_V_per_m2": 6.62, "asymmetry": 0.46, "Vzz_axis": "at 88° to its shortest bond (to Au)"}}, "mean_isomer_shift_mm_per_s": -5.9}, "structure": {"cell": {"a": 7.786, "b": 10.22, "c": 6.909}, "sites": [["Eu", "4c", 0.0261, 0.25, 0.1402], ["Eu", "8d", 0.1755, 0.06, 0.6662], ["Au", "4c", 0.3796, 0.25, 0.9391]], "relaxed_in": "r²SCAN", "starting_structure": "a calculated one from the Materials Project"}, "ground_state": {"method": "r²SCAN", "program": "dft", "energy_above_hull_meV_per_atom": 0, "magnetic_order": "ferromagnetic"}, "notes_on_the_results": {"notes": ["No hyperfine field is given, since in our tests at Eu and Gd its contact part was 3 to 8 times the whole measured field."]}, "run_times": {"this_property": ["r²SCAN single point with electric field gradients, 2 runs (16 atoms, spin-polarised): 2.6 min (180 k-points) and 3.8 min (336 k-points) on 16 vCPUs (AMD EPYC)."]}}